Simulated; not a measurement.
{"material": "amorphous Ga₀.₆Y₀.₄O₁.₅ on GaN", "family": "amorphous insulators on GaN and silicon carbide", "design": {"channel": "GaN", "host": "Ga", "guest": "Y", "share": 0.4, "nitrogen": 0}, "what": "one periodic stack of amorphous Ga₀.₆Y₀.₄O₁.₅ and GaN(0001), with two interfaces", "formula": "Ga149Y19H18N120O81", "method": "Quenched from the melt with the learned potential PET-MAD, and partly relaxed in r²SCAN with the channel's inner planes held. The barriers use this stack's line-up, HSE06 edges for the channel, and dielectric-dependent PBE0 edges for the vibrating glass. The channel is two mirrored halves, whose backs are capped with hydrogen and face each other across a gap.", "check_against_measurements": {"summary": "Barriers for holes were compared with 18 photoemission values from three groups, mostly of simple oxides on GaN. A change of insulator within one group's values was 0.63 eV off, against 1.03 eV for predicting no change, but among the metal oxides alone it was hardly better than predicting no change. Barriers for electrons failed the same check (1.6 eV off, no better than no change), and oxynitrides, the interface's own dipole and the other properties are unchecked.", "properties": {"barrier for holes": {"bar": "missed, with an error in a change of 0.63 eV, where 0.5 was allowed and predicting no change gives 1.03", "least_change_taken_as_resolved": "0.65 eV"}}, "failed": {"barrier for electrons": "an error in a change of 1.63 eV, against a bar of 0.50 and 1.60 for predicting no change"}}, "known_limit": "Against 12 measured cases on GaN and SiC, ten of this method's conduction edges were within about 0.8 eV, as often high as low. MgO's was about 3 eV too low, and that of an oxide of Al and Ti 1.5 eV too high. So a change in the barrier for electrons between insulators was no better than predicting none.", "caveats": ["By our own rule, a cell is partly crystallised if its cations' strongest Bragg peak is over half a perfect crystal's. Glassy ones have 0.15 to 0.4 of it, and some lie between.", "The hybrid's gaps of these glasses can miss those of real films by about 2 eV either way. Silica's is 9.9 eV against a measured 8.9 (Afanas'ev and Stesmans, 2000), and MgO's barriers on GaN are 2.3 eV for holes and 0.1 for electrons, against a measured 1.2 and 2.8 (Supardan and colleagues, 2019)."], "against_photoemission": "This very pair wasn't compared. In the check's Ga₂O₃ on GaN, the insulator's conduction edge over the channel's valence edge is 0.38 eV below one group's measured value, and the barrier for holes is within 0.1 eV of one group's measured value. This design may miss by another amount.", "quench_ps": 13.8, "partly_crystallised": false, "strongest_bragg_peak_of_the_cations": 0.205, "barriers_ev": {"electrons": 1.515, "holes": 0.641}, "r2scan_gap_at_one_k_point_ev": 1.99, "largest_force_left_ev_angstrom": 0.031, "structure_from_learned_potential": {"lattice_angstrom": [[9.567, 5.524, 0.0], [-9.567, 5.524, 0.0], [0.0, 0.0, 47.024]], "sites_fractional": [["Ga", 0.9999, 0.5005, 0.5887], ["Ga", 0.1635, 0.8328, 0.5954], ["Ga", 0.9935, 0.9958, 0.595], ["Ga", 0.1666, 0.3334, 0.5954], ["Ga", 0.3327, 0.6676, 0.5982], ["Ga", 0.3268, 0.1631, 0.5973], ["Ga", 0.5012, 0.4976, 0.5992], ["Ga", 0.6598, 0.8276, 0.5932], ["Ga", 0.4994, 0.997, 0.5984], ["Ga", 0.6656, 0.328, 0.5985], ["Ga", 0.8316, 0.6669, 0.5967], ["Ga", 0.8301, 0.166, 0.5992], ["N", 0.1666, 0.6674, 0.5821], ["N", 0.3325, 0.9995, 0.5838], ["N", 0.1617, 0.1639, 0.5825], ["N", 0.336, 0.501, 0.5843], ["N", 0.4933, 0.8304, 0.582], ["N", 0.4978, 0.33, 0.5846], ["N", 0.6645, 0.66, 0.5825], ["N", 0.8294, 0.9998, 0.583], ["N", 0.6648, 0.1637, 0.5834], ["N", 0.831, 0.4994, 0.5837], ["N", 0.9961, 0.8307, 0.5822], ["N", 0.9977, 0.3316, 0.583], ["Ga", 0.169, 0.6686, 0.5404], ["Ga", 0.3345, 0.0009, 0.542], ["Ga", 0.1667, 0.1661, 0.5412], ["Ga", 0.335, 0.5011, 0.5422], ["Ga", 0.4985, 0.8334, 0.5412], ["Ga", 0.4997, 0.3332, 0.5425], ["Ga", 0.6658, 0.665, 0.5412], ["Ga", 0.8329, 0.0007, 0.5414], ["Ga", 0.6662, 0.1658, 0.5422], ["Ga", 0.8307, 0.4997, 0.5409], ["Ga", 0.9994, 0.8329, 0.541], ["Ga", 0.9992, 0.3306, 0.5407], ["N", 0.0, 0.5, 0.5278], ["N", 0.1667, 0.8333, 0.5278], ["N", 0.0, 0.0, 0.5278], ["N", 0.1667, 0.3333, 0.5278], ["N", 0.3333, 0.6667, 0.5278], ["N", 0.3333, 0.1667, 0.5278], ["N", 0.5, 0.5, 0.5278], ["N", 0.6667, 0.8333, 0.5278], ["N", 0.5, 0.0, 0.5278], ["N", 0.6667, 0.3333, 0.5278], ["N", 0.8333, 0.6667, 0.5278], ["N", 0.8333, 0.1667, 0.5278], ["Ga", 0.0, 0.5, 0.4862], ["Ga", 0.1667, 0.8333, 0.4862], ["Ga", 0.0, 0.0, 0.4862], ["Ga", 0.1667, 0.3333, 0.4862], ["Ga", 0.3333, 0.6667, 0.4862], ["Ga", 0.3333, 0.1667, 0.4862], ["Ga", 0.5, 0.5, 0.4862], ["Ga", 0.6667, 0.8333, 0.4862], ["Ga", 0.5, 0.0, 0.4862], ["Ga", 0.6667, 0.3333, 0.4862], ["Ga", 0.8333, 0.6667, 0.4862], ["Ga", 0.8333, 0.1667, 0.4862], ["N", 0.1667, 0.6667, 0.4726], ["N", 0.3333, 1.0, 0.4726], ["N", 0.1667, 0.1667, 0.4726], ["N", 0.3333, 0.5, 0.4726], ["N", 0.5, 0.8333, 0.4726], ["N", 0.5, 0.3333, 0.4726], ["N", 0.6667, 0.6667, 0.4726], ["N", 0.8333, 1.0, 0.4726], ["N", 0.6667, 0.1667, 0.4726], ["N", 0.8333, 0.5, 0.4726], ["N", 0.0, 0.8333, 0.4726], ["N", 1.0, 0.3333, 0.4726], ["Ga", 0.1667, 0.6667, 0.431], ["Ga", 0.3333, 1.0, 0.431], ["Ga", 0.1667, 0.1667, 0.431], ["Ga", 0.3333, 0.5, 0.431], ["Ga", 0.5, 0.8333, 0.431], ["Ga", 0.5, 0.3333, 0.431], ["Ga", 0.6667, 0.6667, 0.431], ["Ga", 0.8333, 1.0, 0.431], ["Ga", 0.6667, 0.1667, 0.431], ["Ga", 0.8333, 0.5, 0.431], ["Ga", 0.0, 0.8333, 0.431], ["Ga", 1.0, 0.3333, 0.431], ["N", 0.0, 0.5, 0.4174], ["N", 0.1667, 0.8333, 0.4174], ["N", 0.0, 0.0, 0.4174], ["N", 0.1667, 0.3333, 0.4174], ["N", 0.3333, 0.6667, 0.4174], ["N", 0.3333, 0.1667, 0.4174], ["N", 0.5, 0.5, 0.4174], ["N", 0.6667, 0.8333, 0.4174], ["N", 0.5, 0.0, 0.4174], ["N", 0.6667, 0.3333, 0.4174], ["N", 0.8333, 0.6667, 0.4174], ["N", 0.8333, 0.1667, 0.4174], ["Ga", 0.0, 0.5, 0.3757], ["Ga", 0.1667, 0.8333, 0.3757], ["Ga", 0.0, 0.0, 0.3757], ["Ga", 0.1667, 0.3333, 0.3757], ["Ga", 0.3333, 0.6667, 0.3757], ["Ga", 0.3333, 0.1667, 0.3757], ["Ga", 0.5, 0.5, 0.3757], ["Ga", 0.6667, 0.8333, 0.3757], ["Ga", 0.5, 0.0, 0.3757], ["Ga", 0.6667, 0.3333, 0.3757], ["Ga", 0.8333, 0.6667, 0.3757], ["Ga", 0.8333, 0.1667, 0.3757], ["N", 0.1667, 0.6667, 0.3621], ["N", 0.3333, 1.0, 0.3621], ["N", 0.1667, 0.1667, 0.3621], ["N", 0.3333, 0.5, 0.3621], ["N", 0.5, 0.8333, 0.3621], ["N", 0.5, 0.3333, 0.3621], ["N", 0.6667, 0.6667, 0.3621], ["N", 0.8333, 1.0, 0.3621], ["N", 0.6667, 0.1667, 0.3621], ["N", 0.8333, 0.5, 0.3621], ["N", 0.0, 0.8333, 0.3621], ["N", 1.0, 0.3333, 0.3621], ["H", 0.3333, 1.0, 0.3404], ["H", 0.1667, 0.1667, 0.3404], ["H", 0.3333, 0.5, 0.3404], ["H", 0.5, 0.8333, 0.3404], ["H", 0.6667, 0.6667, 0.3404], ["H", 0.6667, 0.1667, 0.3404], ["H", 0.8333, 0.5, 0.3404], ["H", 0.0, 0.8333, 0.3404], ["H", 1.0, 0.3333, 0.3404], ["Ga", 0.9961, 0.4989, 0.9987], ["Ga", 0.1616, 0.8322, 0.9972], ["Ga", 0.9959, 0.9979, 0.0002], ["Ga", 0.1645, 0.3331, 0.0014], ["Ga", 0.3318, 0.6664, 0.0005], ["Ga", 0.3313, 0.1609, 0.9979], ["Ga", 0.4971, 0.4986, 0.0031], ["Ga", 0.6645, 0.833, 0.0009], ["Ga", 0.4968, 0.0001, 0.0004], ["Ga", 0.6654, 0.3316, 0.0004], ["Ga", 0.8288, 0.6617, 0.0006], ["Ga", 0.8326, 0.1657, 0.0006], ["N", 0.1639, 0.6666, 0.0119], ["N", 0.3282, 0.9948, 0.0134], ["N", 0.166, 0.1652, 0.0125], ["N", 0.3303, 0.5002, 0.0146], ["N", 0.4974, 0.8333, 0.0137], ["N", 0.4953, 0.3284, 0.0137], ["N", 0.6647, 0.6674, 0.0143], ["N", 0.8316, 0.9992, 0.014], ["N", 0.6655, 0.1647, 0.0134], ["N", 0.8314, 0.4963, 0.0143], ["N", 0.996, 0.8312, 0.0132], ["N", 0.9976, 0.3335, 0.0138], ["Ga", 0.166, 0.6671, 0.0543], ["Ga", 0.3321, 0.9989, 0.0548], ["Ga", 0.1673, 0.1663, 0.0547], ["Ga", 0.3328, 0.5003, 0.0559], ["Ga", 0.4997, 0.8335, 0.0553], ["Ga", 0.4991, 0.3316, 0.0552], ["Ga", 0.6673, 0.6673, 0.0556], ["Ga", 0.8336, 0.0001, 0.0554], ["Ga", 0.6666, 0.1665, 0.0552], ["Ga", 0.8334, 0.4993, 0.0553], ["Ga", 0.0, 0.833, 0.0548], ["Ga", 0.9996, 0.3339, 0.0552], ["N", 0.0, 0.5, 0.0688], ["N", 0.1667, 0.8333, 0.0688], ["N", 0.0, 0.0, 0.0688], ["N", 0.1667, 0.3333, 0.0688], ["N", 0.3333, 0.6667, 0.0688], ["N", 0.3333, 0.1667, 0.0688], ["N", 0.5, 0.5, 0.0688], ["N", 0.6667, 0.8333, 0.0688], ["N", 0.5, 0.0, 0.0688], ["N", 0.6667, 0.3333, 0.0688], ["N", 0.8333, 0.6667, 0.0688], ["N", 0.8333, 0.1667, 0.0688], ["Ga", 0.0, 0.5, 0.1105], ["Ga", 0.1667, 0.8333, 0.1105], ["Ga", 0.0, 0.0, 0.1105], ["Ga", 0.1667, 0.3333, 0.1105], ["Ga", 0.3333, 0.6667, 0.1105], ["Ga", 0.3333, 0.1667, 0.1105], ["Ga", 0.5, 0.5, 0.1105], ["Ga", 0.6667, 0.8333, 0.1105], ["Ga", 0.5, 0.0, 0.1105], ["Ga", 0.6667, 0.3333, 0.1105], ["Ga", 0.8333, 0.6667, 0.1105], ["Ga", 0.8333, 0.1667, 0.1105], ["N", 0.1667, 0.6667, 0.1241], ["N", 0.3333, 1.0, 0.1241], ["N", 0.1667, 0.1667, 0.1241], ["N", 0.3333, 0.5, 0.1241], ["N", 0.5, 0.8333, 0.1241], ["N", 0.5, 0.3333, 0.1241], ["N", 0.6667, 0.6667, 0.1241], ["N", 0.8333, 1.0, 0.1241], ["N", 0.6667, 0.1667, 0.1241], ["N", 0.8333, 0.5, 0.1241], ["N", 0.0, 0.8333, 0.1241], ["N", 1.0, 0.3333, 0.1241], ["Ga", 0.1667, 0.6667, 0.1657], ["Ga", 0.3333, 1.0, 0.1657], ["Ga", 0.1667, 0.1667, 0.1657], ["Ga", 0.3333, 0.5, 0.1657], ["Ga", 0.5, 0.8333, 0.1657], ["Ga", 0.5, 0.3333, 0.1657], ["Ga", 0.6667, 0.6667, 0.1657], ["Ga", 0.8333, 1.0, 0.1657], ["Ga", 0.6667, 0.1667, 0.1657], ["Ga", 0.8333, 0.5, 0.1657], ["Ga", 0.0, 0.8333, 0.1657], ["Ga", 1.0, 0.3333, 0.1657], ["N", 0.0, 0.5, 0.1793], ["N", 0.1667, 0.8333, 0.1793], ["N", 0.0, 0.0, 0.1793], ["N", 0.1667, 0.3333, 0.1793], ["N", 0.3333, 0.6667, 0.1793], ["N", 0.3333, 0.1667, 0.1793], ["N", 0.5, 0.5, 0.1793], ["N", 0.6667, 0.8333, 0.1793], ["N", 0.5, 0.0, 0.1793], ["N", 0.6667, 0.3333, 0.1793], ["N", 0.8333, 0.6667, 0.1793], ["N", 0.8333, 0.1667, 0.1793], ["Ga", 0.0, 0.5, 0.2209], ["Ga", 0.1667, 0.8333, 0.2209], ["Ga", 0.0, 0.0, 0.2209], ["Ga", 0.1667, 0.3333, 0.2209], ["Ga", 0.3333, 0.6667, 0.2209], ["Ga", 0.3333, 0.1667, 0.2209], ["Ga", 0.5, 0.5, 0.2209], ["Ga", 0.6667, 0.8333, 0.2209], ["Ga", 0.5, 0.0, 0.2209], ["Ga", 0.6667, 0.3333, 0.2209], ["Ga", 0.8333, 0.6667, 0.2209], ["Ga", 0.8333, 0.1667, 0.2209], ["N", 0.1667, 0.6667, 0.2345], ["N", 0.3333, 1.0, 0.2345], ["N", 0.1667, 0.1667, 0.2345], ["N", 0.3333, 0.5, 0.2345], ["N", 0.5, 0.8333, 0.2345], ["N", 0.5, 0.3333, 0.2345], ["N", 0.6667, 0.6667, 0.2345], ["N", 0.8333, 1.0, 0.2345], ["N", 0.6667, 0.1667, 0.2345], ["N", 0.8333, 0.5, 0.2345], ["N", 0.0, 0.8333, 0.2345], ["N", 1.0, 0.3333, 0.2345], ["H", 0.3333, 1.0, 0.2562], ["H", 0.1667, 0.1667, 0.2562], ["H", 0.3333, 0.5, 0.2562], ["H", 0.5, 0.8333, 0.2562], ["H", 0.6667, 0.6667, 0.2562], ["H", 0.6667, 0.1667, 0.2562], ["H", 0.8333, 0.5, 0.2562], ["H", 0.0, 0.8333, 0.2562], ["H", 1.0, 0.3333, 0.2562], ["O", 0.2146, 0.6544, 0.833], ["O", 0.8613, 0.4786, 0.7476], ["Ga", 0.6657, 0.6768, 0.6518], ["O", 0.4554, 0.7522, 0.8005], ["Ga", 0.33, 0.2902, 0.9044], ["Ga", 0.6279, 0.4788, 0.9456], ["O", 0.505, 0.0091, 0.7464], ["O", 0.4048, 0.5544, 0.6965], ["O", 0.6606, 0.5421, 0.8519], ["O", 0.7106, 0.1335, 0.6928], ["Ga", 0.0034, 0.1999, 0.715], ["Ga", 0.8332, 0.0046, 0.9436], ["O", 0.6459, 0.8068, 0.7471], ["Ga", 0.0019, 0.3397, 0.945], ["Y", 0.8266, 0.3395, 0.6725], ["O", 0.8643, 0.4859, 0.8928], ["Ga", 0.7826, 0.2451, 0.8361], ["Y", 0.7623, 0.7715, 0.8884], ["O", 0.07, 0.7543, 0.8039], ["Ga", 0.1328, 0.9834, 0.9413], ["Y", 0.6094, 0.4122, 0.8098], ["Y", 0.228, 0.492, 0.6671], ["Y", 0.4985, 0.2913, 0.6636], ["O", 0.2025, 0.9229, 0.8621], ["O", 0.1698, 0.3646, 0.9622], ["Y", 0.1991, 0.2219, 0.7801], ["O", 0.8247, 0.4741, 0.8007], ["O", 0.499, 0.8681, 0.6928], ["O", 0.728, 0.8037, 0.6814], ["Ga", 0.572, 0.8776, 0.828], ["Ga", 0.3549, 0.4143, 0.7233], ["O", 0.7719, 0.9639, 0.9073], ["O", 0.9911, 0.0708, 0.7886], ["Y", 0.953, 0.6444, 0.9295], ["O", 0.347, 0.6526, 0.7504], ["O", 0.6287, 0.2652, 0.8422], ["O", 0.0709, 0.8555, 0.6887], ["Ga", 0.8009, 0.3237, 0.7718], ["Y", 0.398, 0.0809, 0.8429], ["O", 0.005, 0.3143, 0.9078], ["O", 0.1587, 0.3226, 0.6345], ["Ga", 0.501, 0.8458, 0.9453], ["O", 0.6672, 0.8642, 0.9616], ["Ga", 0.0005, 0.8336, 0.6521], ["O", 0.3209, 0.1172, 0.9593], ["O", 0.6638, 0.3618, 0.6939], ["O", 0.1122, 0.1516, 0.6875], ["O", 0.0923, 0.7166, 0.745], ["O", 0.4966, 0.9722, 0.6368], ["O", 0.9955, 0.8479, 0.9098], ["O", 0.1648, 0.3387, 0.8146], ["O", 0.3688, 0.2549, 0.8133], ["O", 0.1385, 0.6278, 0.8886], ["O", 0.999, 0.989, 0.6353], ["Y", 0.0686, 0.4951, 0.7311], ["Y", 0.7977, 0.0342, 0.7676], ["Ga", 0.1162, 0.4724, 0.8181], ["O", 0.8336, 0.6894, 0.6371], ["Y", 0.9229, 0.0493, 0.8333], ["O", 0.3626, 0.6724, 0.9604], ["Y", 0.2753, 0.7675, 0.7859], ["O", 0.6342, 0.7993, 0.6311], ["Ga", 0.5439, 0.604, 0.8382], ["O", 0.4868, 0.4925, 0.7512], ["O", 0.6422, 0.3207, 0.9614], ["O", 0.7911, 0.1991, 0.7987], ["O", 0.0309, 0.3502, 0.6919], ["O", 0.8308, 0.1687, 0.6377], ["Ga", 0.4445, 0.1057, 0.7688], ["O", 0.6798, 0.3313, 0.6368], ["O", 0.8615, 0.1705, 0.961], ["Ga", 0.0946, 0.9913, 0.8788], ["O", 0.9033, 0.0119, 0.7265], ["O", 0.0887, 0.5239, 0.7818], ["O", 0.1853, 0.1097, 0.9109], ["O", 0.8982, 0.2533, 0.7453], ["Ga", 0.3382, 0.5013, 0.9464], ["O", 0.4936, 0.3181, 0.9222], ["Y", 0.0549, 0.7147, 0.8487], ["O", 0.2909, 0.1121, 0.755], ["Y", 0.2291, 0.0706, 0.7113], ["O", 0.3892, 0.9949, 0.8006], ["O", 0.2335, 0.6585, 0.6958], ["O", 0.1251, 0.1488, 0.8562], ["Y", 0.6818, 0.9757, 0.6602], ["O", 0.5267, 0.501, 0.6397], ["O", 0.174, 0.3134, 0.7379], ["Ga", 0.9705, 0.612, 0.7787], ["O", 0.8147, 0.6827, 0.7254], ["O", 0.9861, 0.9983, 0.9601], ["O", 0.125, 0.8244, 0.9583], ["O", 0.5925, 0.7648, 0.8582], ["O", 0.9259, 0.8726, 0.8566], ["O", 0.7301, 0.9329, 0.8089], ["Ga", 0.2827, 0.3103, 0.8427], ["O", 0.7675, 0.1011, 0.8587], ["Ga", 0.7735, 0.8227, 0.7195], ["Y", 0.6544, 0.4516, 0.7321], ["Y", 0.3467, 0.6783, 0.8738], ["O", 0.3024, 0.1658, 0.6367], ["O", 0.9648, 0.3962, 0.8451], ["O", 0.6035, 0.2864, 0.7683], ["Y", 0.3091, 0.8391, 0.6638], ["O", 0.1419, 0.8204, 0.6342], ["O", 0.3343, 0.4601, 0.9094], ["O", 0.3972, 0.2963, 0.7043], ["O", 0.2926, 0.6571, 0.6362], ["Ga", 0.9988, 0.4396, 0.8848], ["O", 0.3986, 0.2727, 0.8693], ["O", 0.4886, 0.4991, 0.9638], ["Y", 0.6389, 0.3829, 0.8837], ["O", 0.8, 0.6191, 0.963], ["O", 0.3631, 0.5026, 0.8513], ["O", 0.577, 0.5918, 0.8005], ["Ga", 0.6258, 0.0118, 0.8881], ["O", 0.4843, 0.9315, 0.8548], ["O", 0.9578, 0.5466, 0.6927], ["O", 0.4979, 0.0002, 0.9604], ["O", 0.9894, 0.4893, 0.9591], ["O", 0.4883, 0.837, 0.9072], ["O", 0.3944, 0.0521, 0.6887], ["Ga", 0.1379, 0.1604, 0.6496], ["Ga", 0.5385, 0.0446, 0.709], ["Ga", 0.9813, 0.6963, 0.7129], ["O", 0.7058, 0.5812, 0.9124], ["Ga", 0.4051, 0.7096, 0.7143], ["O", 0.58, 0.1415, 0.9045], ["Ga", 0.5119, 0.6641, 0.7713], ["Ga", 0.5039, 0.1609, 0.94]]}, "structure_after_r2scan": {"lattice_angstrom": [[9.567, 5.524, 0.0], [-9.567, 5.524, 0.0], [0.0, 0.0, 47.024]], "sites_fractional": [["Ga", 0.0023, 0.502, 0.5892], ["Ga", 0.1665, 0.8341, 0.5955], ["Ga", 0.9968, 0.9976, 0.5953], ["Ga", 0.1696, 0.335, 0.5957], ["Ga", 0.335, 0.6686, 0.5984], ["Ga", 0.33, 0.1647, 0.5975], ["Ga", 0.5048, 0.4995, 0.5996], ["Ga", 0.6622, 0.8287, 0.5937], ["Ga", 0.5022, 0.9982, 0.5985], ["Ga", 0.6695, 0.3299, 0.5988], ["Ga", 0.8347, 0.6691, 0.597], ["Ga", 0.833, 0.1675, 0.5993], ["N", 0.169, 0.6685, 0.5821], ["N", 0.3352, 0.001, 0.5837], ["N", 0.1647, 0.1655, 0.5826], ["N", 0.339, 0.5024, 0.5843], ["N", 0.4961, 0.8314, 0.5821], ["N", 0.5011, 0.3318, 0.5848], ["N", 0.6674, 0.6618, 0.5826], ["N", 0.832, 0.0005, 0.5831], ["N", 0.6676, 0.1653, 0.5834], ["N", 0.8337, 0.5015, 0.5836], ["N", 0.9989, 0.8325, 0.5823], ["N", 0.0006, 0.3334, 0.583], ["Ga", 0.1692, 0.6687, 0.5406], ["Ga", 0.3349, 0.0011, 0.5421], ["Ga", 0.1669, 0.1663, 0.5414], ["Ga", 0.3356, 0.5014, 0.5424], ["Ga", 0.4988, 0.8336, 0.5414], ["Ga", 0.5001, 0.3335, 0.5427], ["Ga", 0.6661, 0.6651, 0.5415], ["Ga", 0.8332, 0.0007, 0.5417], ["Ga", 0.6664, 0.166, 0.5423], ["Ga", 0.831, 0.5, 0.5412], ["Ga", 0.9996, 0.8331, 0.5411], ["Ga", 0.9995, 0.3309, 0.5409], ["N", 0.0, 0.5, 0.5278], ["N", 0.1667, 0.8333, 0.5278], ["N", 0.0, 0.0, 0.5278], ["N", 0.1667, 0.3333, 0.5278], ["N", 0.3333, 0.6667, 0.5278], ["N", 0.3333, 0.1667, 0.5278], ["N", 0.5, 0.5, 0.5278], ["N", 0.6667, 0.8333, 0.5278], ["N", 0.5, 0.0, 0.5278], ["N", 0.6667, 0.3333, 0.5278], ["N", 0.8333, 0.6667, 0.5278], ["N", 0.8333, 0.1667, 0.5278], ["Ga", 0.0, 0.5, 0.4862], ["Ga", 0.1667, 0.8333, 0.4862], ["Ga", 0.0, 0.0, 0.4862], ["Ga", 0.1667, 0.3333, 0.4862], ["Ga", 0.3333, 0.6667, 0.4862], ["Ga", 0.3333, 0.1667, 0.4862], ["Ga", 0.5, 0.5, 0.4862], ["Ga", 0.6667, 0.8333, 0.4862], ["Ga", 0.5, 0.0, 0.4862], ["Ga", 0.6667, 0.3333, 0.4862], ["Ga", 0.8333, 0.6667, 0.4862], ["Ga", 0.8333, 0.1667, 0.4862], ["N", 0.1667, 0.6667, 0.4726], ["N", 0.3333, 1.0, 0.4726], ["N", 0.1667, 0.1667, 0.4726], ["N", 0.3333, 0.5, 0.4726], ["N", 0.5, 0.8333, 0.4726], ["N", 0.5, 0.3333, 0.4726], ["N", 0.6667, 0.6667, 0.4726], ["N", 0.8333, 1.0, 0.4726], ["N", 0.6667, 0.1667, 0.4726], ["N", 0.8333, 0.5, 0.4726], ["N", 0.0, 0.8333, 0.4726], ["N", 1.0, 0.3333, 0.4726], ["Ga", 0.1667, 0.6667, 0.431], ["Ga", 0.3333, 1.0, 0.431], ["Ga", 0.1667, 0.1667, 0.431], ["Ga", 0.3333, 0.5, 0.431], ["Ga", 0.5, 0.8333, 0.431], ["Ga", 0.5, 0.3333, 0.431], ["Ga", 0.6667, 0.6667, 0.431], ["Ga", 0.8333, 1.0, 0.431], ["Ga", 0.6667, 0.1667, 0.431], ["Ga", 0.8333, 0.5, 0.431], ["Ga", 0.0, 0.8333, 0.431], ["Ga", 1.0, 0.3333, 0.431], ["N", 0.0, 0.5, 0.4174], ["N", 0.1667, 0.8333, 0.4174], ["N", 0.0, 0.0, 0.4174], ["N", 0.1667, 0.3333, 0.4174], ["N", 0.3333, 0.6667, 0.4174], ["N", 0.3333, 0.1667, 0.4174], ["N", 0.5, 0.5, 0.4174], ["N", 0.6667, 0.8333, 0.4174], ["N", 0.5, 0.0, 0.4174], ["N", 0.6667, 0.3333, 0.4174], ["N", 0.8333, 0.6667, 0.4174], ["N", 0.8333, 0.1667, 0.4174], ["Ga", 0.0, 0.5, 0.3757], ["Ga", 0.1667, 0.8333, 0.3757], ["Ga", 0.0, 0.0, 0.3757], ["Ga", 0.1667, 0.3333, 0.3757], ["Ga", 0.3333, 0.6667, 0.3757], ["Ga", 0.3333, 0.1667, 0.3757], ["Ga", 0.5, 0.5, 0.3757], ["Ga", 0.6667, 0.8333, 0.3757], ["Ga", 0.5, 0.0, 0.3757], ["Ga", 0.6667, 0.3333, 0.3757], ["Ga", 0.8333, 0.6667, 0.3757], ["Ga", 0.8333, 0.1667, 0.3757], ["N", 0.1667, 0.6667, 0.3621], ["N", 0.3333, 1.0, 0.3621], ["N", 0.1667, 0.1667, 0.3621], ["N", 0.3333, 0.5, 0.3621], ["N", 0.5, 0.8333, 0.3621], ["N", 0.5, 0.3333, 0.3621], ["N", 0.6667, 0.6667, 0.3621], ["N", 0.8333, 1.0, 0.3621], ["N", 0.6667, 0.1667, 0.3621], ["N", 0.8333, 0.5, 0.3621], ["N", 0.0, 0.8333, 0.3621], ["N", 1.0, 0.3333, 0.3621], ["H", 0.3333, 1.0, 0.3404], ["H", 0.1667, 0.1667, 0.3404], ["H", 0.3333, 0.5, 0.3404], ["H", 0.5, 0.8333, 0.3404], ["H", 0.6667, 0.6667, 0.3404], ["H", 0.6667, 0.1667, 0.3404], ["H", 0.8333, 0.5, 0.3404], ["H", 0.0, 0.8333, 0.3404], ["H", 1.0, 0.3333, 0.3404], ["Ga", 0.9984, 0.5013, 0.9988], ["Ga", 0.1643, 0.8346, 0.9974], ["Ga", 0.9991, 1.0, 1.0], ["Ga", 0.1673, 0.3356, 0.0011], ["Ga", 0.3346, 0.6689, 0.0001], ["Ga", 0.3347, 0.1634, 0.9977], ["Ga", 0.4998, 0.5009, 0.0028], ["Ga", 0.6672, 0.8356, 0.0008], ["Ga", 0.4991, 0.0023, 1.0], ["Ga", 0.6684, 0.3341, 0.0004], ["Ga", 0.8317, 0.6644, 0.0008], ["Ga", 0.8353, 0.168, 0.0004], ["N", 0.1668, 0.6687, 0.012], ["N", 0.3311, 0.9973, 0.0134], ["N", 0.169, 0.1676, 0.0124], ["N", 0.333, 0.5027, 0.0145], ["N", 0.4999, 0.8356, 0.0136], ["N", 0.4981, 0.331, 0.0137], ["N", 0.6669, 0.6697, 0.0143], ["N", 0.8347, 0.0016, 0.014], ["N", 0.668, 0.1666, 0.0134], ["N", 0.834, 0.4985, 0.0145], ["N", 0.9986, 0.8335, 0.0134], ["N", 0.0002, 0.3356, 0.0137], ["Ga", 0.1664, 0.6674, 0.0542], ["Ga", 0.3325, 0.9993, 0.0547], ["Ga", 0.1677, 0.1667, 0.0545], ["Ga", 0.3331, 0.5006, 0.0557], ["Ga", 0.4999, 0.8339, 0.0551], ["Ga", 0.4992, 0.3319, 0.0551], ["Ga", 0.6674, 0.6677, 0.0555], ["Ga", 0.8339, 0.0004, 0.0553], ["Ga", 0.6668, 0.1666, 0.055], ["Ga", 0.8336, 0.4995, 0.0553], ["Ga", 0.0002, 0.8334, 0.0548], ["Ga", 0.9998, 0.3341, 0.0551], ["N", 0.0, 0.5, 0.0688], ["N", 0.1667, 0.8333, 0.0688], ["N", 0.0, 0.0, 0.0688], ["N", 0.1667, 0.3333, 0.0688], ["N", 0.3333, 0.6667, 0.0688], ["N", 0.3333, 0.1667, 0.0688], ["N", 0.5, 0.5, 0.0688], ["N", 0.6667, 0.8333, 0.0688], ["N", 0.5, 0.0, 0.0688], ["N", 0.6667, 0.3333, 0.0688], ["N", 0.8333, 0.6667, 0.0688], ["N", 0.8333, 0.1667, 0.0688], ["Ga", 0.0, 0.5, 0.1105], ["Ga", 0.1667, 0.8333, 0.1105], ["Ga", 0.0, 0.0, 0.1105], ["Ga", 0.1667, 0.3333, 0.1105], ["Ga", 0.3333, 0.6667, 0.1105], ["Ga", 0.3333, 0.1667, 0.1105], ["Ga", 0.5, 0.5, 0.1105], ["Ga", 0.6667, 0.8333, 0.1105], ["Ga", 0.5, 0.0, 0.1105], ["Ga", 0.6667, 0.3333, 0.1105], ["Ga", 0.8333, 0.6667, 0.1105], ["Ga", 0.8333, 0.1667, 0.1105], ["N", 0.1667, 0.6667, 0.1241], ["N", 0.3333, 1.0, 0.1241], ["N", 0.1667, 0.1667, 0.1241], ["N", 0.3333, 0.5, 0.1241], ["N", 0.5, 0.8333, 0.1241], ["N", 0.5, 0.3333, 0.1241], ["N", 0.6667, 0.6667, 0.1241], ["N", 0.8333, 1.0, 0.1241], ["N", 0.6667, 0.1667, 0.1241], ["N", 0.8333, 0.5, 0.1241], ["N", 0.0, 0.8333, 0.1241], ["N", 1.0, 0.3333, 0.1241], ["Ga", 0.1667, 0.6667, 0.1657], ["Ga", 0.3333, 1.0, 0.1657], ["Ga", 0.1667, 0.1667, 0.1657], ["Ga", 0.3333, 0.5, 0.1657], ["Ga", 0.5, 0.8333, 0.1657], ["Ga", 0.5, 0.3333, 0.1657], ["Ga", 0.6667, 0.6667, 0.1657], ["Ga", 0.8333, 1.0, 0.1657], ["Ga", 0.6667, 0.1667, 0.1657], ["Ga", 0.8333, 0.5, 0.1657], ["Ga", 0.0, 0.8333, 0.1657], ["Ga", 1.0, 0.3333, 0.1657], ["N", 0.0, 0.5, 0.1793], ["N", 0.1667, 0.8333, 0.1793], ["N", 0.0, 0.0, 0.1793], ["N", 0.1667, 0.3333, 0.1793], ["N", 0.3333, 0.6667, 0.1793], ["N", 0.3333, 0.1667, 0.1793], ["N", 0.5, 0.5, 0.1793], ["N", 0.6667, 0.8333, 0.1793], ["N", 0.5, 0.0, 0.1793], ["N", 0.6667, 0.3333, 0.1793], ["N", 0.8333, 0.6667, 0.1793], ["N", 0.8333, 0.1667, 0.1793], ["Ga", 0.0, 0.5, 0.2209], ["Ga", 0.1667, 0.8333, 0.2209], ["Ga", 0.0, 0.0, 0.2209], ["Ga", 0.1667, 0.3333, 0.2209], ["Ga", 0.3333, 0.6667, 0.2209], ["Ga", 0.3333, 0.1667, 0.2209], ["Ga", 0.5, 0.5, 0.2209], ["Ga", 0.6667, 0.8333, 0.2209], ["Ga", 0.5, 0.0, 0.2209], ["Ga", 0.6667, 0.3333, 0.2209], ["Ga", 0.8333, 0.6667, 0.2209], ["Ga", 0.8333, 0.1667, 0.2209], ["N", 0.1667, 0.6667, 0.2345], ["N", 0.3333, 1.0, 0.2345], ["N", 0.1667, 0.1667, 0.2345], ["N", 0.3333, 0.5, 0.2345], ["N", 0.5, 0.8333, 0.2345], ["N", 0.5, 0.3333, 0.2345], ["N", 0.6667, 0.6667, 0.2345], ["N", 0.8333, 1.0, 0.2345], ["N", 0.6667, 0.1667, 0.2345], ["N", 0.8333, 0.5, 0.2345], ["N", 0.0, 0.8333, 0.2345], ["N", 1.0, 0.3333, 0.2345], ["H", 0.3333, 1.0, 0.2562], ["H", 0.1667, 0.1667, 0.2562], ["H", 0.3333, 0.5, 0.2562], ["H", 0.5, 0.8333, 0.2562], ["H", 0.6667, 0.6667, 0.2562], ["H", 0.6667, 0.1667, 0.2562], ["H", 0.8333, 0.5, 0.2562], ["H", 0.0, 0.8333, 0.2562], ["H", 1.0, 0.3333, 0.2562], ["O", 0.2356, 0.6663, 0.8327], ["O", 0.8813, 0.4891, 0.7479], ["Ga", 0.6716, 0.6812, 0.6525], ["O", 0.4765, 0.7658, 0.8002], ["Ga", 0.3422, 0.299, 0.9034], ["Ga", 0.635, 0.486, 0.9454], ["O", 0.5097, 0.0133, 0.746], ["O", 0.4226, 0.5661, 0.696], ["O", 0.6812, 0.5563, 0.8517], ["O", 0.7228, 0.1383, 0.6931], ["Ga", 0.0184, 0.2092, 0.7152], ["Ga", 0.8401, 0.0093, 0.9436], ["O", 0.6678, 0.821, 0.7478], ["Ga", 0.0068, 0.3453, 0.9449], ["Y", 0.8379, 0.3457, 0.6732], ["O", 0.8836, 0.5049, 0.8912], ["Ga", 0.8009, 0.2593, 0.8364], ["Y", 0.7788, 0.7816, 0.8876], ["O", 0.0914, 0.7663, 0.8038], ["Ga", 0.1403, 0.9883, 0.9406], ["Y", 0.6295, 0.4241, 0.8096], ["Y", 0.2412, 0.4969, 0.6674], ["Y", 0.5077, 0.2918, 0.6638], ["O", 0.2203, 0.9362, 0.862], ["O", 0.1751, 0.3714, 0.9621], ["Y", 0.2188, 0.2354, 0.7797], ["O", 0.8448, 0.4862, 0.8009], ["O", 0.5082, 0.8758, 0.6925], ["O", 0.74, 0.8112, 0.6816], ["Ga", 0.5921, 0.8903, 0.8279], ["Ga", 0.3742, 0.4257, 0.7229], ["O", 0.783, 0.9705, 0.9071], ["O", 0.0123, 0.0859, 0.7892], ["Y", 0.9602, 0.6514, 0.9298], ["O", 0.3668, 0.6633, 0.7504], ["O", 0.647, 0.2787, 0.8423], ["O", 0.0872, 0.8637, 0.6882], ["Ga", 0.8207, 0.3345, 0.7722], ["Y", 0.4164, 0.0928, 0.8428], ["O", 0.0111, 0.3234, 0.9077], ["O", 0.1669, 0.3273, 0.6346], ["Ga", 0.5076, 0.8514, 0.9448], ["O", 0.673, 0.8701, 0.9616], ["Ga", 0.008, 0.8378, 0.6523], ["O", 0.3284, 0.1228, 0.9591], ["O", 0.6708, 0.3596, 0.6949], ["O", 0.1194, 0.1553, 0.6874], ["O", 0.1107, 0.7273, 0.7448], ["O", 0.5026, 0.977, 0.6369], ["O", 0.0101, 0.856, 0.9098], ["O", 0.1856, 0.3524, 0.8142], ["O", 0.3891, 0.2673, 0.8127], ["O", 0.1586, 0.638, 0.8881], ["O", 0.0074, 0.9933, 0.6353], ["Y", 0.0862, 0.5037, 0.7315], ["Y", 0.8194, 0.0449, 0.7684], ["Ga", 0.1358, 0.4848, 0.8177], ["O", 0.8397, 0.695, 0.6372], ["Y", 0.9443, 0.0711, 0.8337], ["O", 0.3683, 0.6779, 0.9601], ["Y", 0.2975, 0.7818, 0.7853], ["O", 0.6385, 0.8021, 0.6316], ["Ga", 0.564, 0.6169, 0.8376], ["O", 0.51, 0.5046, 0.7499], ["O", 0.6482, 0.3264, 0.9616], ["O", 0.8116, 0.2108, 0.7993], ["O", 0.0437, 0.3584, 0.692], ["O", 0.8383, 0.1725, 0.6376], ["Ga", 0.4609, 0.1179, 0.7688], ["O", 0.6907, 0.3373, 0.6369], ["O", 0.8681, 0.1751, 0.9609], ["Ga", 0.1114, 0.0038, 0.8783], ["O", 0.9225, 0.0216, 0.7271], ["O", 0.1083, 0.5362, 0.7815], ["O", 0.1989, 0.1186, 0.9107], ["O", 0.9164, 0.2631, 0.7456], ["Ga", 0.3433, 0.5065, 0.9459], ["O", 0.5045, 0.3271, 0.9219], ["Y", 0.0775, 0.7264, 0.8488], ["O", 0.3093, 0.1266, 0.7545], ["Y", 0.2415, 0.0799, 0.7112], ["O", 0.4079, 0.0075, 0.8006], ["O", 0.2443, 0.6626, 0.6959], ["O", 0.1463, 0.1652, 0.8565], ["Y", 0.6894, 0.9807, 0.6604], ["O", 0.5332, 0.505, 0.6398], ["O", 0.1924, 0.3271, 0.7374], ["Ga", 0.9907, 0.6244, 0.7788], ["O", 0.8329, 0.6941, 0.7251], ["O", 0.9924, 0.0022, 0.96], ["O", 0.1308, 0.8299, 0.9588], ["O", 0.6103, 0.7763, 0.8579], ["O", 0.9433, 0.8919, 0.8568], ["O", 0.7521, 0.9451, 0.8096], ["Ga", 0.3036, 0.3232, 0.842], ["O", 0.7855, 0.1163, 0.8594], ["Ga", 0.7909, 0.8339, 0.7196], ["Y", 0.6783, 0.464, 0.7323], ["Y", 0.365, 0.6869, 0.8733], ["O", 0.3102, 0.17, 0.6367], ["O", 0.9853, 0.4072, 0.845], ["O", 0.6231, 0.2964, 0.7685], ["Y", 0.3147, 0.8435, 0.6642], ["O", 0.1478, 0.8229, 0.6341], ["O", 0.3434, 0.4675, 0.9089], ["O", 0.4007, 0.3024, 0.702], ["O", 0.2965, 0.6599, 0.6363], ["Ga", 0.0156, 0.4534, 0.8845], ["O", 0.4176, 0.2847, 0.8689], ["O", 0.4938, 0.5046, 0.9635], ["Y", 0.6548, 0.3954, 0.8835], ["O", 0.8057, 0.6247, 0.9632], ["O", 0.3841, 0.5141, 0.8512], ["O", 0.5942, 0.6013, 0.8], ["Ga", 0.6398, 0.0222, 0.8878], ["O", 0.5036, 0.9449, 0.8544], ["O", 0.9665, 0.5542, 0.6925], ["O", 0.5033, 0.0049, 0.9601], ["O", 0.9929, 0.4937, 0.9593], ["O", 0.4998, 0.8459, 0.9068], ["O", 0.4051, 0.0593, 0.6884], ["Ga", 0.146, 0.165, 0.6497], ["Ga", 0.5495, 0.0525, 0.709], ["Ga", 0.9993, 0.7066, 0.7129], ["O", 0.7196, 0.59, 0.9125], ["Ga", 0.4179, 0.7174, 0.7139], ["O", 0.5923, 0.1506, 0.9046], ["Ga", 0.5318, 0.6763, 0.771], ["Ga", 0.5122, 0.1684, 0.9395]]}, "definitions": "The barrier for holes is the channel's valence edge less the insulator's, and that for electrons is the insulator's conduction edge less the channel's. By our own rule, the glass's valence edge passes over one filled level for every 20 anions, which in oxides usually puts it 0.2 to 0.7 eV under the highest, and with nitrogen can put it further. Its conduction edge passes over up to as many empty levels that are spread over fewer than ten atoms.", "run_times": ["r²SCAN and HSE06 on the channel's crystal (4 atoms): 11 s on 16 vCPUs (Intel Xeon).", "melt, quench and vibrations of the glass with PET-MAD, 6 runs (110 atoms): 1,584 to 2,793 s each on 4 vCPUs (AMD EPYC).", "r²SCAN relaxation of the glass in the DFT code, 6 runs (110 atoms): 148 to 642 s each on 16 vCPUs (AMD EPYC).", "levels of the glass in the DFT code, once with HSE06 and twice with dielectric-dependent PBE0, 6 runs (110 atoms): 291 to 576 s each on 16 vCPUs (AMD EPYC).", "melt and quench of the insulator on the channel with PET-MAD, 10 runs (297 atoms): 1,192 to 2,265 s each on 16 vCPUs (AMD EPYC, Intel Xeon).", "r²SCAN relaxation of the stack in the DFT code, 10 runs (387 atoms): 355 to 868 s each on 16 vCPUs (AMD EPYC)."]}